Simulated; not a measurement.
{"formula": "MgFeAs", "space_group": "P4/nmm", "property": "optical response and colour of a metal", "method": {"name": "r²SCAN", "program": "dft", "known_error": "In our tests on 21 metals, its reflectance near 633 nm missed the measured one by 4 percentage points in the median, but by 19 to 28 in copper, TiN and AuAl₂, and in an earlier test by 38 in VN."}, "notes": ["The spectrum is that of independent particles, without local fields or spin–orbit coupling. The free electrons' damping isn't calculated, but taken as 0.1 eV. The transitions between bands are smeared by 0.1 eV, and their lifetimes, which would smooth peaks and dips, are left out.", "A reflectance is a flat surface's at normal incidence, and the colour is that of its mirror reflection in daylight. They and ε are means over polarisations. The film is free-standing and has that mean ε, and the sunlight is AM1.5G. The sphere is far smaller than the wavelength, and a value for a range is a mean over photon energy.", "These are the figures of the magnetic order that is given, and can change much with that order. The plasma energy and colour can be far off if the moments are false.", "The remaining notes are on the crystal's structure and ground state.", "r²SCAN puts the magnetic metals Cr, Fe and Co too low in energy beside many of their compounds, so one that has been made can seem unstable, most of all where that element is among its competing phases.", "In square sheets of Fe in tetrahedra, r²SCAN gives moments that are too large, and often a gap. Real crystals with such sheets are mostly metals, with smaller moments or, as in FeSe and LiFeAs, no magnetic order.", "r²SCAN can give a metal moments that are too large, or that the real one lacks, and can choose the wrong order."], "caution": "Some of these results are doubtful; see the notes after them.", "values": {"unscreened_plasma_energy_of_free_electrons_eV": null, "polarisation_of_plasmon_and_onset": "none, as they are those of the mean ε", "lowest_plasmon_eV": null, "interband_onset_eV": null, "reflectance_percent": {"450 nm": 39, "550 nm": 44, "633 nm": 45, "650 nm": 45}, "permittivity_at_633_nm": {"ε1": 15, "ε2": 16}, "interband_ε2": {"0.5 eV": 9.1, "0.75 eV": 8.0, "1 eV": 6.8, "1.25 eV": 9.2, "1.5 eV": 9.0, "2 eV": 16, "3 eV": 12, "5 eV": 13}, "colour_CIELAB": {"L*": 72, "a*": -1, "b*": 5, "C*": 5}, "sunlight_absorbed_by_an_opaque_piece_percent": 58, "daylight_through_a_10_nm_film_percent": 27, "width_of_hyperbolic_range_eV": 0.0, "absorption_of_a_small_sphere_in_water_um2_per_um3": {"400 to 700 nm": 10, "700 to 1350 nm": 2.7}, "mean_interband_ε2_from_800_to_2500_nm": 8.2}, "structure": {"origin_choice": 2, "cell": {"a": 3.847, "c": 6.565}, "sites": [["Mg", "2c", 0.25, 0.25, 0.331], ["Fe", "2a", 0.75, 0.25, 0], ["As", "2c", 0.25, 0.25, 0.7417]], "relaxed_in": "r²SCAN", "starting_structure": "a calculated one from the Alexandria database"}, "ground_state": {"method": "r²SCAN", "program": "dft", "energy_above_hull_meV_per_atom": 54, "magnetic_order": "antiferromagnetic"}, "notes_on_the_results": {"notes": ["In this method it is a semimetal, whose few free carriers depend on how the Fermi level is smeared. Their plasma energy comes out about 0.7 eV (0.8 across c and 0.0 along c), which is too rough to count as a value, and the plasmon gets none either.", "Up to 8 eV, the mean ε₂ of the transitions between bands has local peaks of 16 at 2.1 eV and 14 at 4.7 eV. It is already over 1 at 0.3 eV, the lowest energy that is looked at, so no onset is given.", "At 633 nm, depending on the polarisation, it reflects 43% across c and 49% along c, a contrast of 6 points.", "Between 0.5 and 5 eV, a small sphere of it in water absorbs with its most prominent peak at 3.40 eV, where its cross-section for each volume is 20 μm² per μm³ and ε is 4.4 + 9.0i for the polarisation that absorbs most. By 5 eV that cross-section has risen further, to 38. The sphere's plasmon needs ε₁ near −3.5 and a small ε₂.", "From 4.82 eV to 5.30 eV, ε₁ is negative for one polarisation and positive for another. But to count as hyperbolic it has to be larger in size than ε₂ in both, and no such range is 0.05 eV wide. Within that stretch it comes nearest at 5.12 eV, where ε is −1.6 + 11i across c and 2.8 + 14i along c."]}, "run_times": {"this_property": ["r²SCAN single point with independent-particle optics (12 atoms, 484 k-points, 242-point k-mesh for the optics, 161 bands, k·p interpolation between the k-points, spin-polarised): 66 s on 16 vCPUs (Intel Xeon)."]}}